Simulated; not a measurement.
{"series": "Selective deposition: a molecule's loss from a layer of AcOH [acetic acid] on methylated amorphous SiO₂ (a model of SiOCH), with 2.8 Si–CH₃ and 1.4 OH per nm², by each co-reactant", "what_changes": "the co-reactant", "about": "These values are gathered from the members' own records, and the series may have further members that aren't given here. A pair of members is compared in the methods that have both. The methods disagree on it if two put it in opposite orders, each by more than any stated margin, and it's otherwise too close to tell if one is within that margin. Signs are counted likewise. A percentage is null where the mean size is within the margin. Agreement between methods doesn't show that they're right.", "quantities": [{"quantity": "the energy of the fastest reaction's top, from the reactants, in eV", "methods_and_checks": ["Each member is the first loss from one small, full layer, of a molecule from its better-held half (or of the nearest pairs, for a disulfide). A molecule's going back as it came is left out of the losses by heat. Which sorts were searched depends on what lies near those molecules, such as a proton of the face's, so a difference between members may be their packings' doing. A lower path, or another reaction altogether, may exist. Plane-wave PAW DFT on slabs in the DFT code. Learned potentials proposed the structures, r²SCAN+rVV10 converged them, and any other method is a single point on those. Energies have no zero-point terms. The fastest of the searched reactions is taken for each member, by transition-state theory at 250 °C and 10 Pa, so its sort can change along the series. No rate can exceed the gas's collisions with a site. A star marks what is bound to the surface, and an amorphous face is one small patch, whose sites may not be typical. A product can fall back until its by-product leaves, or until a further step uses it up, which is assumed to take a second. An H atom that splits off an arriving molecule on a metal is assumed not to return. This method's transition states missed our check against measurements: r²SCAN+rVV10 put 18 of 19, mostly of small molecules on silicon and metals, lower against the gas than experiments do, and was off by 0.38 eV on average (76% of their mean size, or 3.7 decades in a rate at 250 °C), and rev-vdW-DF2 by 0.30 eV (59%). A second check judged r²SCAN+rVV10's mean errors by pass marks that we fixed beforehand. Its measurements are mostly of small molecules, and its desorptions mostly of weakly bound ones, near 200 K. The 55 free-energy barriers to desorption from metals were 22% off, mostly too high, which passes, but is no better than guessing one value for all (rev-vdW-DF2 was 30% off, mostly too low, and misses). Without Au and Ag r²SCAN+rVV10's error is 32%, which would miss. The 31 on bare oxides and graphite were 18% off, which passes (rev-vdW-DF2 was 29% off, and misses). The 20 prefactors of desorption were 1.5 decades off, mostly too high, which only just passes, but is no better than guessing one value for all. The 16 free-energy barriers to a first reaction on metals were 26% off, mostly too low, which misses (rev-vdW-DF2 was 26% off, mostly too low, and misses). The 14 free-energy barriers to a layer's decomposition on metals were 51% off, mostly too high, which misses, and is no better than guessing one value for all (rev-vdW-DF2 was 50% off, and misses). The worst was four times too high, in a perfect layer that left its fragments no free site, and 3 more layers gave no value. The 10 chances that a precursor reacts at a collision were 4.2 decades off, too high in 8, which misses, and is no better than guessing one value for all (rev-vdW-DF2 was 4.0 decades off, too high in 8, and misses). About half of those references are our estimates from the dose that saturates a face, whereas the calculation is for its best site. The 12 chances that H₂ or CH₄ reacts at a collision with a metal were 1.6 decades off, too high in 12, which passes (rev-vdW-DF2 was 1.0 decades off, too high in 10, and passes). The 43 full layers' densities were 27% off, which misses. On metals the outcome was right for 42 of 43 molecules that react on heating, and 18 of 27 that leave whole, which misses. Another 5 of its slowest cases hadn't ended. No rate was checked for a precursor of Mo, Ru or Hf, on a native oxide, or for any precursor on a layer. These are calculated steps on ideal slabs, and no forecast of whether or where a film grows, even where the methods agree. A rule that we built on such steps called 22 of 50 published cases of selective deposition rightly (44%), where always saying “no selectivity” gets 25."], "members": [{"member": "HCl [hydrogen chloride]", "note": "C₂H₃O₂* + HCl → AcOH + Cl*. A stretch of its way has no located saddle, and a higher one may lie there. One of its bonds parts where no saddle was located, so its saddle is that of another stage.", "r²SCAN+rVV10": 0.3, "rev-vdW-DF2": 0.29, "optB88-vdW": 0.25, "HSE06-D3(BJ)": 0.29, "ωB97M-V": 0.36}, {"member": "HF [hydrogen fluoride]", "note": "C₂H₃O₂* + HF → AcOH + F*. One of its bonds parts where no saddle was located, so its saddle is that of another stage.", "r²SCAN+rVV10": -0.23, "rev-vdW-DF2": -0.19, "optB88-vdW": -0.21, "HSE06-D3(BJ)": -0.12, "ωB97M-V": -0.09}, {"member": "H₂ [hydrogen]", "note": "C₂H₃O₂* + H₂ → AcOH + H*.", "r²SCAN+rVV10": 1.41, "rev-vdW-DF2": 1.36, "optB88-vdW": 1.42, "HSE06-D3(BJ)": 1.37, "ωB97M-V": 1.59}, {"member": "NH₃ [ammonia]", "note": "C₂H₃O₂* + NH₃ → AcOH + NH₂*. ", "r²SCAN+rVV10": 0.29, "rev-vdW-DF2": 0.27, "optB88-vdW": 0.26, "HSE06-D3(BJ)": 0.33, "ωB97M-V": 0.44}, {"member": "N₂H₄ [hydrazine]", "note": "C₂H₃O₂* + N₂H₄ → AcOH + NHNH₂*. One of its bonds parts where no saddle was located, so its saddle is that of another stage. ", "r²SCAN+rVV10": 0.23, "rev-vdW-DF2": 0.23, "optB88-vdW": 0.19, "HSE06-D3(BJ)": 0.3, "ωB97M-V": 0.4}], "agreement": {"margin": 0.03, "all methods": {"on_each_member's_sign": {"agree": 5, "disagree": 0}, "on_each_pair's_order": {"agree": 7, "disagree": 1, "too_close_to_tell": 2}}, "rev-vdW-DF2 against r²SCAN+rVV10": {"on_each_member's_sign": {"agree": 5, "disagree": 0}, "on_each_pair's_order": {"agree": 9, "disagree": 0, "too_close_to_tell": 1}, "mean_difference": -0.008, "mean_absolute_difference_as_percent_of_the_mean_size": 4.9, "mean_absolute_difference_in_changes_between_members_as_percent_of_their_mean_size": 6.0}, "optB88-vdW against r²SCAN+rVV10": {"on_each_member's_sign": {"agree": 5, "disagree": 0}, "on_each_pair's_order": {"agree": 9, "disagree": 0, "too_close_to_tell": 1}, "mean_difference": -0.018, "mean_absolute_difference_as_percent_of_the_mean_size": 6.1, "mean_absolute_difference_in_changes_between_members_as_percent_of_their_mean_size": 5.7}, "HSE06-D3(BJ) against r²SCAN+rVV10": {"on_each_member's_sign": {"agree": 5, "disagree": 0}, "on_each_pair's_order": {"agree": 7, "disagree": 0, "too_close_to_tell": 3}, "mean_difference": 0.034, "mean_absolute_difference_as_percent_of_the_mean_size": 11.0, "mean_absolute_difference_in_changes_between_members_as_percent_of_their_mean_size": 11.3}, "ωB97M-V against r²SCAN+rVV10": {"on_each_member's_sign": {"agree": 5, "disagree": 0}, "on_each_pair's_order": {"agree": 8, "disagree": 1, "too_close_to_tell": 1}, "mean_difference": 0.14, "mean_absolute_difference_as_percent_of_the_mean_size": 28.5, "mean_absolute_difference_in_changes_between_members_as_percent_of_their_mean_size": 8.1}}}, {"quantity": "the fastest reaction's barrier from the bound molecule, in eV", "methods_and_checks": ["Each member is the first loss from one small, full layer, of a molecule from its better-held half (or of the nearest pairs, for a disulfide). A molecule's going back as it came is left out of the losses by heat. Which sorts were searched depends on what lies near those molecules, such as a proton of the face's, so a difference between members may be their packings' doing. A lower path, or another reaction altogether, may exist. Plane-wave PAW DFT on slabs in the DFT code. Learned potentials proposed the structures, r²SCAN+rVV10 converged them, and any other method is a single point on those. Energies have no zero-point terms. The fastest of the searched reactions is taken for each member, by transition-state theory at 250 °C and 10 Pa, so its sort can change along the series. No rate can exceed the gas's collisions with a site. A star marks what is bound to the surface, and an amorphous face is one small patch, whose sites may not be typical. A product can fall back until its by-product leaves, or until a further step uses it up, which is assumed to take a second. An H atom that splits off an arriving molecule on a metal is assumed not to return. This method's transition states missed our check against measurements: r²SCAN+rVV10 put 18 of 19, mostly of small molecules on silicon and metals, lower against the gas than experiments do, and was off by 0.38 eV on average (76% of their mean size, or 3.7 decades in a rate at 250 °C), and rev-vdW-DF2 by 0.30 eV (59%). A second check judged r²SCAN+rVV10's mean errors by pass marks that we fixed beforehand. Its measurements are mostly of small molecules, and its desorptions mostly of weakly bound ones, near 200 K. The 55 free-energy barriers to desorption from metals were 22% off, mostly too high, which passes, but is no better than guessing one value for all (rev-vdW-DF2 was 30% off, mostly too low, and misses). Without Au and Ag r²SCAN+rVV10's error is 32%, which would miss. The 31 on bare oxides and graphite were 18% off, which passes (rev-vdW-DF2 was 29% off, and misses). The 20 prefactors of desorption were 1.5 decades off, mostly too high, which only just passes, but is no better than guessing one value for all. The 16 free-energy barriers to a first reaction on metals were 26% off, mostly too low, which misses (rev-vdW-DF2 was 26% off, mostly too low, and misses). The 14 free-energy barriers to a layer's decomposition on metals were 51% off, mostly too high, which misses, and is no better than guessing one value for all (rev-vdW-DF2 was 50% off, and misses). The worst was four times too high, in a perfect layer that left its fragments no free site, and 3 more layers gave no value. The 10 chances that a precursor reacts at a collision were 4.2 decades off, too high in 8, which misses, and is no better than guessing one value for all (rev-vdW-DF2 was 4.0 decades off, too high in 8, and misses). About half of those references are our estimates from the dose that saturates a face, whereas the calculation is for its best site. The 12 chances that H₂ or CH₄ reacts at a collision with a metal were 1.6 decades off, too high in 12, which passes (rev-vdW-DF2 was 1.0 decades off, too high in 10, and passes). The 43 full layers' densities were 27% off, which misses. On metals the outcome was right for 42 of 43 molecules that react on heating, and 18 of 27 that leave whole, which misses. Another 5 of its slowest cases hadn't ended. No rate was checked for a precursor of Mo, Ru or Hf, on a native oxide, or for any precursor on a layer. These are calculated steps on ideal slabs, and no forecast of whether or where a film grows, even where the methods agree. A rule that we built on such steps called 22 of 50 published cases of selective deposition rightly (44%), where always saying “no selectivity” gets 25."], "members": [{"member": "HCl [hydrogen chloride]", "note": "C₂H₃O₂* + HCl → AcOH + Cl*. A stretch of its way has no located saddle, and a higher one may lie there. One of its bonds parts where no saddle was located, so its saddle is that of another stage.", "r²SCAN+rVV10": 0.68, "rev-vdW-DF2": 0.64, "optB88-vdW": 0.67, "HSE06-D3(BJ)": 0.67, "ωB97M-V": 0.72}, {"member": "HF [hydrogen fluoride]", "note": "C₂H₃O₂* + HF → AcOH + F*. One of its bonds parts where no saddle was located, so its saddle is that of another stage.", "r²SCAN+rVV10": 0.29, "rev-vdW-DF2": 0.31, "optB88-vdW": 0.34, "HSE06-D3(BJ)": 0.38, "ωB97M-V": 0.37}, {"member": "H₂ [hydrogen]", "note": "C₂H₃O₂* + H₂ → AcOH + H*.", "r²SCAN+rVV10": 1.48, "rev-vdW-DF2": 1.44, "optB88-vdW": 1.53, "HSE06-D3(BJ)": 1.46, "ωB97M-V": 1.68}, {"member": "NH₃ [ammonia]", "note": "C₂H₃O₂* + NH₃ → AcOH + NH₂*. ", "r²SCAN+rVV10": 0.66, "rev-vdW-DF2": 0.62, "optB88-vdW": 0.65, "HSE06-D3(BJ)": 0.68, "ωB97M-V": 0.75}, {"member": "N₂H₄ [hydrazine]", "note": "C₂H₃O₂* + N₂H₄ → AcOH + NHNH₂*. One of its bonds parts where no saddle was located, so its saddle is that of another stage. ", "r²SCAN+rVV10": 0.8, "rev-vdW-DF2": 0.77, "optB88-vdW": 0.78, "HSE06-D3(BJ)": 0.82, "ωB97M-V": 0.88}], "agreement": {"margin": 0.03, "all methods": {"on_each_member's_sign": {"agree": 5, "disagree": 0}, "on_each_pair's_order": {"agree": 9, "disagree": 0, "too_close_to_tell": 1}}, "rev-vdW-DF2 against r²SCAN+rVV10": {"on_each_member's_sign": {"agree": 5, "disagree": 0}, "on_each_pair's_order": {"agree": 9, "disagree": 0, "too_close_to_tell": 1}, "mean_difference": -0.026, "mean_absolute_difference_as_percent_of_the_mean_size": 4.3, "mean_absolute_difference_in_changes_between_members_as_percent_of_their_mean_size": 5.2}, "optB88-vdW against r²SCAN+rVV10": {"on_each_member's_sign": {"agree": 5, "disagree": 0}, "on_each_pair's_order": {"agree": 9, "disagree": 0, "too_close_to_tell": 1}, "mean_difference": 0.012, "mean_absolute_difference_as_percent_of_the_mean_size": 3.6, "mean_absolute_difference_in_changes_between_members_as_percent_of_their_mean_size": 7.9}, "HSE06-D3(BJ) against r²SCAN+rVV10": {"on_each_member's_sign": {"agree": 5, "disagree": 0}, "on_each_pair's_order": {"agree": 9, "disagree": 0, "too_close_to_tell": 1}, "mean_difference": 0.02, "mean_absolute_difference_as_percent_of_the_mean_size": 4.1, "mean_absolute_difference_in_changes_between_members_as_percent_of_their_mean_size": 9.9}, "ωB97M-V against r²SCAN+rVV10": {"on_each_member's_sign": {"agree": 5, "disagree": 0}, "on_each_pair's_order": {"agree": 9, "disagree": 0, "too_close_to_tell": 1}, "mean_difference": 0.098, "mean_absolute_difference_as_percent_of_the_mean_size": 12.5, "mean_absolute_difference_in_changes_between_members_as_percent_of_their_mean_size": 13.1}}}, {"quantity": "the fastest reaction's effective free-energy barrier G at 250 °C and 10 Pa, in eV, such that its rate for a site is (kT/h) exp(−G/kT)", "methods_and_checks": ["Each member is the first loss from one small, full layer, of a molecule from its better-held half (or of the nearest pairs, for a disulfide). A molecule's going back as it came is left out of the losses by heat. Which sorts were searched depends on what lies near those molecules, such as a proton of the face's, so a difference between members may be their packings' doing. A lower path, or another reaction altogether, may exist. Plane-wave PAW DFT on slabs in the DFT code. Learned potentials proposed the structures, r²SCAN+rVV10 converged them, and any other method is a single point on those. Energies have no zero-point terms. The fastest of the searched reactions is taken for each member, by transition-state theory at 250 °C and 10 Pa, so its sort can change along the series. No rate can exceed the gas's collisions with a site. A star marks what is bound to the surface, and an amorphous face is one small patch, whose sites may not be typical. A product can fall back until its by-product leaves, or until a further step uses it up, which is assumed to take a second. An H atom that splits off an arriving molecule on a metal is assumed not to return. This method's transition states missed our check against measurements: r²SCAN+rVV10 put 18 of 19, mostly of small molecules on silicon and metals, lower against the gas than experiments do, and was off by 0.38 eV on average (76% of their mean size, or 3.7 decades in a rate at 250 °C), and rev-vdW-DF2 by 0.30 eV (59%). A second check judged r²SCAN+rVV10's mean errors by pass marks that we fixed beforehand. Its measurements are mostly of small molecules, and its desorptions mostly of weakly bound ones, near 200 K. The 55 free-energy barriers to desorption from metals were 22% off, mostly too high, which passes, but is no better than guessing one value for all (rev-vdW-DF2 was 30% off, mostly too low, and misses). Without Au and Ag r²SCAN+rVV10's error is 32%, which would miss. The 31 on bare oxides and graphite were 18% off, which passes (rev-vdW-DF2 was 29% off, and misses). The 20 prefactors of desorption were 1.5 decades off, mostly too high, which only just passes, but is no better than guessing one value for all. The 16 free-energy barriers to a first reaction on metals were 26% off, mostly too low, which misses (rev-vdW-DF2 was 26% off, mostly too low, and misses). The 14 free-energy barriers to a layer's decomposition on metals were 51% off, mostly too high, which misses, and is no better than guessing one value for all (rev-vdW-DF2 was 50% off, and misses). The worst was four times too high, in a perfect layer that left its fragments no free site, and 3 more layers gave no value. The 10 chances that a precursor reacts at a collision were 4.2 decades off, too high in 8, which misses, and is no better than guessing one value for all (rev-vdW-DF2 was 4.0 decades off, too high in 8, and misses). About half of those references are our estimates from the dose that saturates a face, whereas the calculation is for its best site. The 12 chances that H₂ or CH₄ reacts at a collision with a metal were 1.6 decades off, too high in 12, which passes (rev-vdW-DF2 was 1.0 decades off, too high in 10, and passes). The 43 full layers' densities were 27% off, which misses. On metals the outcome was right for 42 of 43 molecules that react on heating, and 18 of 27 that leave whole, which misses. Another 5 of its slowest cases hadn't ended. No rate was checked for a precursor of Mo, Ru or Hf, on a native oxide, or for any precursor on a layer. These are calculated steps on ideal slabs, and no forecast of whether or where a film grows, even where the methods agree. A rule that we built on such steps called 22 of 50 published cases of selective deposition rightly (44%), where always saying “no selectivity” gets 25."], "members": [{"member": "HCl [hydrogen chloride]", "note": "C₂H₃O₂* + HCl → AcOH + Cl*. A stretch of its way has no located saddle, and a higher one may lie there. One of its bonds parts where no saddle was located, so its saddle is that of another stage. In r²SCAN+rVV10 that rate is 10^-3.9 s⁻¹.", "r²SCAN+rVV10": 1.76, "rev-vdW-DF2": 1.74, "optB88-vdW": 1.71, "HSE06-D3(BJ)": 1.74, "ωB97M-V": 1.82}, {"member": "HF [hydrogen fluoride]", "note": "C₂H₃O₂* + HF → AcOH + F*. One of its bonds parts where no saddle was located, so its saddle is that of another stage. In r²SCAN+rVV10 that rate is 10^2.7 s⁻¹.", "r²SCAN+rVV10": 1.07, "rev-vdW-DF2": 1.11, "optB88-vdW": 1.1, "HSE06-D3(BJ)": 1.18, "ωB97M-V": 1.21}, {"member": "H₂ [hydrogen]", "note": "C₂H₃O₂* + H₂ → AcOH + H*. In r²SCAN+rVV10 that rate is 10^-12.2 s⁻¹.", "r²SCAN+rVV10": 2.61, "rev-vdW-DF2": 2.56, "optB88-vdW": 2.63, "HSE06-D3(BJ)": 2.57, "ωB97M-V": 2.79}, {"member": "NH₃ [ammonia]", "note": "C₂H₃O₂* + NH₃ → AcOH + NH₂*. In r²SCAN+rVV10 that rate is 10^-2.7 s⁻¹.", "r²SCAN+rVV10": 1.63, "rev-vdW-DF2": 1.61, "optB88-vdW": 1.6, "HSE06-D3(BJ)": 1.66, "ωB97M-V": 1.78}, {"member": "N₂H₄ [hydrazine]", "note": "C₂H₃O₂* + N₂H₄ → AcOH + NHNH₂*. One of its bonds parts where no saddle was located, so its saddle is that of another stage. In r²SCAN+rVV10 that rate is 10^-2.3 s⁻¹.", "r²SCAN+rVV10": 1.6, "rev-vdW-DF2": 1.59, "optB88-vdW": 1.55, "HSE06-D3(BJ)": 1.67, "ωB97M-V": 1.77}], "agreement": {"margin": 0.05, "all methods": {"on_each_member's_sign": {"agree": 5, "disagree": 0}, "on_each_pair's_order": {"agree": 7, "disagree": 0, "too_close_to_tell": 3}}, "rev-vdW-DF2 against r²SCAN+rVV10": {"on_each_member's_sign": {"agree": 5, "disagree": 0}, "on_each_pair's_order": {"agree": 9, "disagree": 0, "too_close_to_tell": 1}, "mean_difference": -0.012, "mean_absolute_difference_as_percent_of_the_mean_size": 1.6, "mean_absolute_difference_in_changes_between_members_as_percent_of_their_mean_size": 5.9}, "optB88-vdW against r²SCAN+rVV10": {"on_each_member's_sign": {"agree": 5, "disagree": 0}, "on_each_pair's_order": {"agree": 9, "disagree": 0, "too_close_to_tell": 1}, "mean_difference": -0.016, "mean_absolute_difference_as_percent_of_the_mean_size": 2.1, "mean_absolute_difference_in_changes_between_members_as_percent_of_their_mean_size": 7.1}, "HSE06-D3(BJ) against r²SCAN+rVV10": {"on_each_member's_sign": {"agree": 5, "disagree": 0}, "on_each_pair's_order": {"agree": 9, "disagree": 0, "too_close_to_tell": 1}, "mean_difference": 0.03, "mean_absolute_difference_as_percent_of_the_mean_size": 3.1, "mean_absolute_difference_in_changes_between_members_as_percent_of_their_mean_size": 12.0}, "ωB97M-V against r²SCAN+rVV10": {"on_each_member's_sign": {"agree": 5, "disagree": 0}, "on_each_pair's_order": {"agree": 7, "disagree": 0, "too_close_to_tell": 3}, "mean_difference": 0.14, "mean_absolute_difference_as_percent_of_the_mean_size": 8.1, "mean_absolute_difference_in_changes_between_members_as_percent_of_their_mean_size": 8.3}}}]}